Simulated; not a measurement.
{"formula": "BaGaAlTe4", "space_group": "P4/nbm", "property": "point defect", "of": {"defect": "Si on Ga's site"}, "method": {"name": "DD-RSH-CAM supercell at one k-point, with the atoms held where r²SCAN+rVV10 left them after a search in PBEsol, and corrected for its size", "program": "VASP 6.6.1, with our DFT code for the band gap and the permittivities, and pydefect 0.10.1 for the correction", "known_error": "Seventeen donors' levels were 0.19 eV from measured ones on average, but the six deeper than 0.1 eV were 0.4 off and the worst 1.7."}, "notes": ["Charges from +1 to −1 were calculated, in a supercell of 56 atoms whose images lie 13.4 Å apart. There, at one mean-value k-point, away from Γ, VASP relaxed ten defect structures with PBEsol, and then, with r²SCAN+rVV10, the best at each charge that the defect held. A relaxation stops, often at its first step in the second functional, once it is predicted to gain under 4 meV more in the first or 8 meV in the second, and that gain is counted. One that runs out of steps may have up to 50 meV left. The size correction (after Kumagai and Oba) uses a static permittivity of 9.3 to 11.8 by axis.", "Only the nearest neighbours are listed, so longer bonds may be left out.", "The remaining notes are on the crystal's structure and ground state.", "The gap in r²SCAN+rVV10 is typically 20 to 30% too narrow, by our tests.", "With spin–orbit coupling a gap in r²SCAN+rVV10 is usually too narrow, so it needn't be nearer the real one than the gap without."], "structure": {"origin_choice": 2, "cell": {"a": 8.511, "c": 6.724}, "sites": [["Ba", "2a", 0.25, 0.25, 0], ["Ga", "2c", 0.75, 0.25, 0], ["Al", "2d", 0.75, 0.25, 0.5], ["Te", "8m", 0.0812, 0.9188, 0.2525]], "relaxed_in": "r²SCAN+rVV10", "starting_structure": "a calculated one, made by putting other elements into a structure from the Materials Project or the Crystallography Open Database and relaxing it with the learned potential PET-OMat"}, "values": {"host_band_gap_eV": 2.0, "stable_charges": [1, 0], "transition_levels": [{"charges": "+1/0", "above_valence_band_eV": 1.9, "below_conduction_band_eV": 0.1}]}, "ground_state": {"method": "r²SCAN+rVV10", "program": "our DFT code", "energy_above_hull_meV_per_atom": 0, "magnetic_order": "none"}, "notes_on_the_results": {"notes": ["VASP then ran DD-RSH-CAM on three of the defect's structures and on the perfect cell, with the atoms held. Those are the states that were stable in r²SCAN or might become so, and the hybrid hasn't tested any other charge. The valence-band top is the perfect cell's highest level, moved by r²SCAN's step from its k-point to the true top, and the gap of 2.0 eV is DD-RSH-CAM's by our DFT code. These values leave out spin–orbit coupling, which narrows the ground state's gap by 0.25 eV. DD-RSH-CAM's share of exact exchange falls from 100% at short range to 15% at long range, which is the inverse of the crystal's electronic permittivity, and is half way between at 0.4 Å.", "As the Fermi level rises through the gap, the defect's charge goes from +1 to 0. (+1/0) lies 1.90 eV above the valence-band top and 0.10 eV below the conduction-band bottom. No negative state was found to be stable in the gap (though the crossing (0/−1) lies only 0.18 eV inside the conduction band).", "Counting from the valence-band top, the study from r²SCAN+rVV10's energies, in HSE06's gap of 1.7 eV, has (+1/0) at 1.55 eV. That puts (+1/0) 0.12 eV below HSE06's conduction-band bottom.", "At a charge of +1, it has 4 Te at 2.55 Å, where Ga had 4 Te at 2.65 Å. At a charge of 0, with one unpaired electron and 70% of the atoms' spin on one Si and four Te, it has 4 Te at 2.62 Å, where Ga had 4 Te at 2.65 Å."]}, "run_times": {"this_property": ["Our DFT code, r²SCAN DFPT permittivity and Born charges with their ground state (14 atoms, 54 k-points, further k-points of its own for the field's response): 64 s on 16 vCPUs (AMD EPYC).", "Our DFT code, RPA@r²SCAN dielectric matrix at one q-point with its ground state (14 atoms, 2 k-points, 2,032 empty bands, 150 eV screening cutoff): 63 s on 16 vCPUs (AMD EPYC).", "Our DFT code, DD-RSH-CAM single point (14 atoms, 36 k-points): 2.0 min on 16 vCPUs (AMD EPYC).", "Our DFT code, DD-RSH-CAM's screened stand-in single point with band energies (14 atoms, 36 k-points, bands at 1 k-point): 3.7 min on 16 vCPUs (Intel Xeon).", "Our DFT code, r²SCAN single point, 2 runs (14 atoms): 13 s (24 k-points) and 21 s (72 k-points) on 4 vCPUs (AMD EPYC).", "Our DFT code, r²SCAN single point with band energies (14 atoms, 24 k-points, bands at 34 k-points): 16 s on 16 vCPUs (AMD EPYC).", "Our DFT code, r²SCAN single point with band energies, 2 runs (14 atoms, 24 k-points): 19 s (bands at 11 k-points) and 19 s (bands at 8 k-points) on 4 vCPUs (AMD EPYC).", "Our DFT code, HSE06 single point with band energies (14 atoms, 36 k-points, bands at 1 k-point): 3.0 min on 16 vCPUs (AMD EPYC).", "Our DFT code, r²SCAN single point with band energies (14 atoms, 54 k-points, bands at 4 k-points): 16 s on 4 vCPUs (AMD EPYC).", "Our DFT code, r²SCAN DFPT Γ-point phonons, permittivity and Born charges with their ground state (14 atoms, 54 k-points, further k-points of its own for the field's response): 78 s on 16 vCPUs (AMD EPYC).", "pydefect, finite-size charge corrections, 17 runs: 2 to 3 s each on 4 vCPUs, summing to 39 s.", "Its runs, timed or not, include those on the perfect crystal, and the semilocal search for the defect's structures."]}}